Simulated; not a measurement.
{"formula": "C8H6N2O", "space_group": "P2_1/c", "property": "Bader charges", "method": {"name": "r²SCAN+rVV10, with Bader's analysis of the density", "program": "our DFT code", "known_error": "In our tests on over 100 crystals, our DFT code's and VASP's mean charges of an element differed by 0.01 e in the median, and by about 0.3 e at most, in perchlorates, where our DFT code's match a calculation with all the electrons."}, "notes": ["Sites are numbered by element in the order of the structure's list, and are given only where an element's atoms differ by 0.05 e or more.", "A Bader charge is not an oxidation state: in a salt it's usually smaller, and in an alloy it also counts how the atoms share the space.", "Our own script averages the atoms' charges, and gives any maximum of the density on a bond between two like atoms of a non-metal or metalloid to those atoms.", "The remaining notes are on the crystal's structure and ground state.", "In a crystal of molecules, the gap in r²SCAN+rVV10 was typically 35 to 45% narrower than by G₀W₀ in our tests."], "values": {"mean_charges_e": {"C": 0.24, "H": 0.16, "O": -1.24, "N": -0.8}, "charges_of_unlike_sites_e": {"C1": -0.03, "C2": -0.03, "C3": -0.03, "C4": -0.02, "C5": -0.03, "C6": -0.01, "C7": 1.44, "C8": 0.62, "H1": 0.07, "H2": 0.1, "H3": 0.06, "H4": 0.1, "H5": 0.53, "H6": 0.08, "N1": -0.75, "N2": -0.86}, "mean_basin_volumes_Å3": {"C": 9.7, "H": 5.6, "O": 18.1, "N": 14.4}}, "structure": {"cell": {"a": 3.816, "b": 12.139, "c": 13.722, "beta": 88.42}, "sites": [["C", "4e", -0.0138, 0.1529, 0.4108], ["C", "4e", 0.0207, 0.5095, 0.2113], ["C", "4e", 0.071, 0.0457, 0.38], ["C", "4e", 0.1895, 0.7236, 0.1499], ["C", "4e", 0.1984, 0.5801, 0.2732], ["C", "4e", 0.2832, 0.6879, 0.2429], ["C", "4e", 0.3065, 0.5436, 0.3685], ["C", "4e", 0.4661, 0.7438, 0.8093], ["H", "4e", 0.044, 0.5725, 0.7631], ["H", "4e", 0.0649, 0.1812, 0.4819], ["H", "4e", 0.2142, -0.0085, 0.4275], ["H", "4e", 0.2542, 0.6934, 0.6267], ["H", "4e", 0.4324, 0.0972, 0.0107], ["H", "4e", 0.4584, 0.1607, 0.7114], ["O", "4e", 0.2576, 0.0512, 0.9007], ["N", "4e", 0.4418, 0.225, 0.1047], ["N", "4e", 0.475, 0.6211, 0.4223]], "relaxed_in": "r²SCAN+rVV10", "starting_structure": "a measured one from the Crystallography Open Database"}, "ground_state": {"method": "r²SCAN+rVV10", "program": "our DFT code", "energy_above_hull_meV_per_atom": 232, "magnetic_order": "none"}, "notes_on_the_results": {"notes": ["The remaining notes are on the crystal's structure and ground state.", "Its volume ends 7% smaller than in the measured structure from which it began. The calculation leaves out thermal and zero-point expansion."]}, "run_times": {"this_property": ["Our DFT code, r²SCAN+rVV10 single point with Bader charges (68 atoms, 56 k-points): 40 s on 16 vCPUs (Intel Xeon)."]}}